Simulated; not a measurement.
{"formula": "FeCoIr2Be2Si2", "space_group": "P-4m2", "property": "Bader charges", "method": {"name": "r²SCAN, with Bader's analysis of the density", "program": "our DFT code", "known_error": "In our tests on over 100 crystals, our DFT code's and VASP's mean charges of an element differed by 0.01 e in the median, and by about 0.3 e at most, in perchlorates, where our DFT code's match a calculation with all the electrons."}, "notes": ["Sites are numbered by element in the order of the structure's list, and are given only where an element's atoms differ by 0.05 e or more.", "A Bader charge is not an oxidation state: in a salt it's usually smaller, and in an alloy it also counts how the atoms share the space.", "Our own script averages the atoms' charges, and gives any maximum of the density on a bond between two like atoms of a non-metal or metalloid to those atoms.", "Electrons between the atoms, as in an electride, count as an atom's unless the density has a maximum there.", "The values leave out spin–orbit coupling.", "The remaining notes are on the crystal's structure and ground state.", "r²SCAN puts the magnetic metals Cr, Fe and Co too low in energy beside many of their compounds, so one that has been made can seem unstable, most of all where that element is among its competing phases."], "structure": {"cell": {"a": 3.925, "c": 5.558}, "sites": [["Fe", "1a", 0, 0, 0], ["Co", "1c", 0.5, 0.5, 0.5], ["Ir", "1b", 0.5, 0.5, 0], ["Ir", "1d", 0, 0, 0.5], ["Be", "2g", 0, 0.5, 0.2441], ["Si", "2g", 0, 0.5, 0.7554]], "relaxed_in": "r²SCAN", "starting_structure": "a calculated one from the Open Quantum Materials Database"}, "values": {"mean_charges_e": {"Fe": -0.27, "Co": -0.25, "Ir": -2.66, "Be": 1.62, "Si": 1.31}, "charges_of_unlike_sites_e": {"Ir1": -2.79, "Ir2": -2.53}, "mean_basin_volumes_Å3": {"Fe": 11.3, "Co": 11.3, "Ir": 21.8, "Be": 1.9, "Si": 7.9}}, "ground_state": {"method": "r²SCAN", "program": "our DFT code", "energy_above_hull_meV_per_atom": 9, "magnetic_order": "none"}, "run_times": {"this_property": ["Our DFT code, r²SCAN single point with Bader charges (8 atoms, 972 k-points): 27 s on 4 vCPUs (AMD EPYC)."]}}